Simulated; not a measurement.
{"formula": "Sc2Ni17", "space_group": "R-3m", "property": "Bader charges", "method": {"name": "r²SCAN, with Bader's analysis of the density", "program": "our DFT code", "known_error": "In our tests on over 100 crystals, our DFT code's and VASP's mean charges of an element differed by 0.01 e in the median, and by about 0.3 e at most, in perchlorates, where our DFT code's match a calculation with all the electrons."}, "notes": ["Sites are numbered by element in the order of the structure's list, and are given only where an element's atoms differ by 0.05 e or more.", "A Bader charge is not an oxidation state: in a salt it's usually smaller, and in an alloy it also counts how the atoms share the space.", "Our own script averages the atoms' charges, and gives any maximum of the density on a bond between two like atoms of a non-metal or metalloid to those atoms.", "Electrons between the atoms, as in an electride, count as an atom's unless the density has a maximum there.", "The remaining notes are on the crystal's structure and ground state.", "r²SCAN can give a metal moments that are too large, or that the real one lacks, and can choose the wrong order."], "caution": "The crystal's structure or ground state is in some doubt; see the notes after the results.", "structure": {"cell": {"a": 8.09, "c": 11.844}, "sites": [["Sc", "6c", 0, 0, 0.3384], ["Ni", "6c", 0, 0, 0.0997], ["Ni", "9d", 0.5, 0, 0.5], ["Ni", "18f", 0.2989, 0, 0], ["Ni", "18h", 0.1652, 0.8348, 0.487]], "relaxed_in": "r²SCAN", "starting_structure": "a calculated one from the Alexandria database"}, "values": {"mean_charges_e": {"Sc": 1.7, "Ni": -0.2}, "charges_of_unlike_sites_e": {"Ni1": -0.05, "Ni2": -0.19, "Ni3": -0.2, "Ni4": -0.25}, "mean_basin_volumes_Å3": {"Sc": 10.7, "Ni": 11.9}}, "ground_state": {"method": "r²SCAN", "program": "our DFT code", "energy_above_hull_meV_per_atom": 35, "magnetic_order": "ferromagnetic"}, "notes_on_the_results": {"notes": ["The remaining notes are on the crystal's structure and ground state.", "Another structure of this formula, one built by analogy with a form of Lu₂Ni₁₇, in space group P6_3/mmc, lies 6 meV per atom below the crystal."]}, "run_times": {"this_property": ["Our DFT code, r²SCAN single point with Bader charges (19 atoms, 500 k-points, spin-polarised): 63 s on 16 vCPUs (AMD EPYC)."]}}